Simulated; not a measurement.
{"reaction": "YFCl2 → YCl2 + F", "what": "Loss of F from dichlorofluoroyttrium as a radical, in the gas", "about": "Each species is calculated as one uncharged molecule in vacuum, in its lowest form found, whatever its form in a real solid, liquid or vapour. Molecules are chosen to fill series, and some have never been made.", "series": ["Loss of F from MFCl2 as a radical, in the gas", "Loss of X from YCl2X as a radical, in the gas", "Loss of F from YFZ2 as a radical, in the gas"], "method": {"program": "The DFT code, in Gaussian basis sets, with all electrons and scalar relativity (X2C).", "structures": "Shapes, conformers and spins were searched with the learned potential OrbMol-v2. The lowest few of each spin were then relaxed in PBE0-D3(BJ), which also gave the harmonic vibrations. That used x2c-TZVPPall on C and H, and the energies' basis on other atoms.", "energies": "Single points on those structures, each with a search for lower electronic states, in x2c-TZVPPall (quadruple zeta from K on) with added diffuse functions, and with no counterpoise correction. Open shells are unrestricted, and so is a singlet where that lowers it. Each species has the spin that is lowest in ωB97M-V, which is the main method. ωB97M(2) is a double hybrid. Its second-order term can fail badly for a partly filled d shell, above all in the first row.", "CCSD(T)": "On restricted Hartree–Fock orbitals, in x2c-TZVPPall, plus MP2's change on going to x2c-QZVPPall with added diffuse functions. Hf to Hg instead have cc-pwCVTZ-PP and cc-pwCVQZ-PP, with core potentials. The valence is correlated, with any shells just under it, and the rest is frozen. It isn't extrapolated to a complete basis.", "thermal_terms": "An ideal gas at 1 bar, of rigid rotors with PBE0-D3(BJ)'s unscaled harmonic vibrations. The entropy of modes under about 100 cm⁻¹ is damped by Grimme's formula. Only one conformer counts, so entropies and free energies of floppy molecules are rough. All the methods share these terms, and the spin–orbit shift.", "charges_and_bond_orders": "Intrinsic charges and spin populations come from the DFT code's own form of intrinsic atomic orbitals, and bond orders are Wiberg–Mayer indices in similar orbitals.", "spin_orbit_coupling": "Its shift is that of self-consistent two-component PBE0, in a triple-zeta basis with spin–orbit core potentials on heavy atoms. A light degenerate radical has its first-order lowering instead, and a free F, Cl or Br atom has its hydride's shift plus that lowering (an atom's from the DFT code's built-in PBE atom)."}, "check_against_measurements": "This reaction counts as unchecked, as the check had too few cases like it. On 30 measured transition metals' bond enthalpies (nearly all to F, Cl or methyl, and none of them to Zr or Hf), ωB97M-V is off by a mean of 18 kJ/mol (4.8%), and passes the marks that were set beforehand.", "check_of_the_search": "Of 139 random reactions that were searched again, with 2.5 times the effort and other random starts, 0 of 263 species and 2 of 32 saddles came out over 4 kJ/mol lower. The largest fall in a barrier was 41 kJ/mol (13%). The reaction enthalpies moved by a mean of 0.1 kJ/mol (0.04%). That leaves out 1 whose repeat hadn't ended.", "products_less_reactants": {"enthalpy_at_298_K_kJ_per_mol": {"ωB97M-V": 664.2, "PBE0-D3(BJ)": 644.4, "r²SCAN-D4": 658.2, "ωB97M(2)": 651.3, "CCSD(T)": 657.2}, "agreement": "The 5 values agree on its sign. They span 20 kJ/mol, or 3% of ωB97M-V's.", "its_parts_kJ_per_mol": {"ωB97M-V electronic energy": 668.5, "spin–orbit shift": -1.7, "PBE0-D3(BJ) zero-point energy": -4.7, "heating to 298 K": 2.1}, "PBE0-D3(BJ)_entropy_at_298_K_J_per_mol_K": 128, "ωB97M-V_Gibbs_energy_at_1_bar_kJ_per_mol": {"298 K": 626, "500 K": 599, "700 K": 572}, "D3(BJ)_dispersion's_part_of_PBE0's_value_kJ_per_mol": -0.3}, "the_broken_bond_in_PBE0-D3(BJ)": {"ligand": "F", "distances_Å": {"Y–F": 1.962}, "bond_order": 0.81, "relaxed_force_constant_N_per_m": 327, "ligand's_intrinsic_charge_e": -0.53, "ligand's_Bader_charge_e": -0.75, "electronic_energy_to_part_the_unrelaxed_fragments_kJ_per_mol": 649, "their_relaxation_afterwards_kJ_per_mol": {"the rest": -2, "the ligand": 0}}, "ceilings_on_the_rate": {"method": "A rough ceiling, as no path was searched: the equilibrium constant, times the rate at which the two products would rejoin if every collision of hard spheres 5 Å across did so, and at most kT/h. A barrier to rejoining, a change of spin or the need to line up makes the real rate lower, perhaps by powers of ten. It's the forward rate alone, in the high-pressure limit, so a small molecule at a reactor's pressure can be far slower, and a surface far faster. The rates aren't checked against measurements, and an error of 10 kJ/mol changes one 8-fold at 300 °C. The methods share their entropies, whose error can be tenfold too, and isn't in the spread.", "200 °C": {"log10_of_the_rate_per_s": {"ωB97M-V": -56.6, "PBE0-D3(BJ)": -54.4, "r²SCAN-D4": -55.9, "ωB97M(2)": -55.1, "CCSD(T)": -55.8}, "spread_across_methods_in_powers_of_ten": 2.2, "in_ωB97M-V": {"set_by": "the products' parting", "ΔH_kJ_per_mol": 664, "log10_of_the_prefactor_of_exp(−ΔH/RT)_per_s": 16.8}}, "300 °C": {"log10_of_the_rate_per_s": {"ωB97M-V": -43.8, "PBE0-D3(BJ)": -42.0, "r²SCAN-D4": -43.2, "ωB97M(2)": -42.6, "CCSD(T)": -43.1}, "spread_across_methods_in_powers_of_ten": 1.8, "in_ωB97M-V": {"set_by": "the products' parting", "ΔH_kJ_per_mol": 664, "log10_of_the_prefactor_of_exp(−ΔH/RT)_per_s": 16.8}}, "400 °C": {"log10_of_the_rate_per_s": {"ωB97M-V": -34.8, "PBE0-D3(BJ)": -33.2, "r²SCAN-D4": -34.3, "ωB97M(2)": -33.8, "CCSD(T)": -34.2}, "spread_across_methods_in_powers_of_ten": 1.5, "in_ωB97M-V": {"set_by": "the products' parting", "ΔH_kJ_per_mol": 664, "log10_of_the_prefactor_of_exp(−ΔH/RT)_per_s": 16.8}}}, "species": [{"species": "YFCl2", "name": "dichlorofluoroyttrium", "formula": "Cl2FY", "spin": "singlet", "starts_relaxed": {"by the learned potential": 16, "by DFT, until clearly higher": 3}, "in_PBE0-D3(BJ)": {"bonds_to_the_centre": [{"ligand": "F", "count": 1, "distances_Å": {"Y–F": 1.962}, "bond_order": 0.81, "relaxed_force_constant_N_per_m": 327, "ligand's_intrinsic_charge_e": -0.53}, {"ligand": "Cl", "count": 2, "distances_Å": {"Y–Cl": 2.448}, "bond_order": 0.9, "relaxed_force_constant_N_per_m": 187, "ligand's_intrinsic_charge_e": -0.47}], "angles_degrees": {"Cl–Y–Cl": [122], "Cl–Y–F": [119]}, "centre's_charge_e": {"intrinsic": 1.47, "Bader": 2.23}, "dipole_moment_D": 0.65, "highest_filled_level_eV": -9.06, "orbital_gap_eV": 6.38, "zero_point_energy_kJ_per_mol": 9.4, "entropy_at_298_K_J_per_mol_K": 340, "strongest_harmonic_infrared_bands_[cm⁻¹,km/mol]": [[121, 7], [340, 23], [382, 154], [606, 173]], "atoms_Å": "Y 0.000 0.000 0.000; F -0.409 -0.118 -1.915; Cl 1.739 1.554 0.743; Cl -1.272 -1.387 1.565"}}, {"species": "YCl2", "name": "yttrium dichloride", "formula": "Cl2Y", "spin": "doublet", "⟨S²⟩_in_ωB97M-V": 0.75, "starts_relaxed": {"by the learned potential": 8, "by DFT, until clearly higher": 3}, "in_PBE0-D3(BJ)": {"bonds_to_the_centre": [{"ligand": "Cl", "count": 2, "distances_Å": {"Y–Cl": 2.416}, "bond_order": 1.0, "relaxed_force_constant_N_per_m": 193, "ligand's_intrinsic_charge_e": -0.42}], "angles_degrees": {"Cl–Y–Cl": [125]}, "centre's_charge_e": {"intrinsic": 0.84, "Bader": 1.48}, "centre's_intrinsic_spin_population": 1.0, "dipole_moment_D": 3.05, "highest_filled_level_eV": -5.04, "orbital_gap_eV": 2.55, "zero_point_energy_kJ_per_mol": 4.7, "entropy_at_298_K_J_per_mol_K": 309, "strongest_harmonic_infrared_bands_[cm⁻¹,km/mol]": [[350, 23], [376, 106]], "atoms_Å": "Y 0.000 0.000 0.000; Cl 2.415 -0.073 0.029; Cl -1.364 0.538 -1.920"}}, {"species": "F", "name": "fluorine atom", "formula": "F", "smiles": "[F]", "spin": "doublet", "⟨S²⟩_in_ωB97M-V": 0.752}], "run_times": ["search over shapes, conformers and spins, with the learned potential OrbMol-v2, 2 runs (3 to 4 atoms): 12 to 14 s each on 4 vCPUs (AMD EPYC).", "PBE0-D3(BJ) relaxations and vibrations, in the DFT code, 3 runs (1 to 4 atoms): 4 to 177 s each on 4 vCPUs (AMD EPYC).", "single points in four functionals, with PBE0's charges and bond orders, in the DFT code, 3 runs (1 to 4 atoms): 3 to 54 s each on 4 vCPUs (AMD EPYC).", "PBE0 single points without and with spin–orbit coupling, in the DFT code, 3 runs (2 to 4 atoms): 3 to 21 s each on 4 vCPUs (AMD EPYC).", "CCSD(T) in a triple-zeta basis, and MP2 in a quadruple-zeta one, in the DFT code, 2 runs (3 to 4 atoms): 25 to 43 s each on 8 vCPUs (AMD EPYC).", "CCSD(T) in a triple-zeta basis, and MP2 in a quadruple-zeta one, in the DFT code (1 atoms): 4 s on 4 vCPUs (AMD EPYC).", "PBE0-D3(BJ) single points of the two unrelaxed fragments, in the DFT code (3 atoms): 8 s on 4 vCPUs (AMD EPYC)."]}